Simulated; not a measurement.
{"formula": "Er3GaS6", "space_group": "Cmc2_1", "property": "lattice thermal conductivity", "of": {"temperature_K": 300}, "method": {"name": "the phonons' Boltzmann equation with three-phonon, four-phonon and isotope scattering, and wave-like tunnelling between branches, on forces from r²SCAN", "program": "Our DFT code, phono3py 4.13 and FourPhonon 1.3, with our own scripts for the force constants", "known_error": "In our test of r²SCAN near 300 K on 44 crystals that are bonded in three dimensions, it lay typically 13% above single crystals' measured values and 50% above polycrystals', and one in ten was off by a factor of 2."}, "notes": ["The conductivity is a mean over directions, for the perfect lattice as it is at 0 K, whether or not that survives to this temperature.", "The force constants were fitted to the forces in 70 randomly displaced supercells, with Born charges found by perturbation theory in our DFT code with r²SCAN.", "The strongest bonds set the cubic forces' share, which says little of a loosely held atom.", "The carriers' medians are weighted by the heat that each mode carries, and that of the free path needn't be the product of the other two. These medians follow whichever modes still carry the heat, so more scattering can raise them.", "Branches are counted from the lowest at each wavevector.", "The phonons' mesh has 270 wavevectors, and a listed mode's share of the heat is that of all its equivalent wavevectors together. The modes nearest Γ also stand for the longer waves that the mesh misses, so their shares, and those of the lowest frequencies, depend on the mesh.", "Tunnelling between branches is in the conductivity, and is left out of the shares of the heat and of the medians.", "The 4f levels of Er, which scatter phonons and hold heat in a real crystal, are left out.", "An element's sites are numbered in the order in which the structure lists them.", "Wavevectors q are in the reciprocal axes of the conventional cell.", "Our tests of these vibrations against measurement had no crystal with a partly filled 4f shell in the core.", "The remaining notes are on the crystal's structure and ground state.", "Er is calculated as trivalent, with its 4f electrons held in the core, so their moment and levels are left out. Its PAW file is pslibrary's, regenerated with an added f projector that was set by agreement with VASP.", "The gap in r²SCAN is usually too narrow, but the 4f levels that are left out, above all Pr's and Tb's, can really lie inside a wide gap, and make the real one narrower still."], "values": {"conductivity_W_per_m_K": 3.2, "conductivity_by_axis_W_per_m_K": {"a": 3.5, "b": 2.5, "c": 3.7}, "isotopically_pure_conductivity_W_per_m_K": 3.3, "conductivity_in_100_nm_grains_W_per_m_K": 1.9, "conductivity_by_axis_within_one_100_nm_grain_W_per_m_K": {"a": 2.0, "b": 1.6, "c": 2.1}, "frequency_below_which_heat_is_carried_in_100_nm_grains_cm-1": {"50%": 45, "90%": 117}, "percent_of_heat_by_the_lowest_three_branches_in_100_nm_grains": 69, "lattice_thermal_diffusivity_mm2_per_s": 1.9, "isochoric_heat_capacity_MJ_per_m3_K": 1.7, "heat_carriers": {"median_free_path_nm": 64, "median_speed_km_per_s": 2.4, "median_lifetime_ps": 25, "percent_of_heat_capacity_that_carries_half_the_heat": 0.47}, "frequency_below_which_heat_is_carried_cm-1": {"50%": 38, "90%": 88}, "percent_of_heat_by_frequency_cm-1": {"0 to 40": 57, "40 to 60": 25, "60 to 80": 7, "80 to 100": 4, "100 to 120": 2, "120 to 140": 1, "over 140": 4}, "percent_of_heat_by_branch": {"1": 19, "2": 32, "3": 30, "4": 3, "5": 2, "6": 1, "7 to 60": 13}, "modes_that_carry_the_most_heat": [{"branch": 3, "at": "q = (1/5, 0, 0)", "equivalent_wavevectors": 2, "frequency_cm-1": 32, "speed_km_per_s": 5.0, "lifetime_ps": 74, "percent_of_heat": 6.8}, {"branch": 3, "at": "q = (0, 0, 1/9)", "equivalent_wavevectors": 2, "frequency_cm-1": 29, "speed_km_per_s": 4.9, "lifetime_ps": 82, "percent_of_heat": 6.6}, {"branch": 2, "at": "q = (1/5, 0, 1/9)", "equivalent_wavevectors": 4, "frequency_cm-1": 25, "speed_km_per_s": 2.8, "lifetime_ps": 93, "percent_of_heat": 4.8}, {"branch": 3, "at": "q = (1/5, 0, 1/9)", "equivalent_wavevectors": 4, "frequency_cm-1": 39, "speed_km_per_s": 4.4, "lifetime_ps": 30, "percent_of_heat": 3.6}, {"branch": 2, "at": "q = (0, 1/3, 1/9)", "equivalent_wavevectors": 4, "frequency_cm-1": 29, "speed_km_per_s": 2.8, "lifetime_ps": 58, "percent_of_heat": 3.6}, {"branch": 2, "at": "q = (1/5, 1/3, 1/9)", "equivalent_wavevectors": 8, "frequency_cm-1": 32, "speed_km_per_s": 2.4, "lifetime_ps": 40, "percent_of_heat": 3.1}, {"branch": 2, "at": "q = (1/5, 1/3, 0)", "equivalent_wavevectors": 4, "frequency_cm-1": 29, "speed_km_per_s": 2.7, "lifetime_ps": 53, "percent_of_heat": 3.0}, {"branch": 1, "at": "q = (1/5, 1/3, 1/9)", "equivalent_wavevectors": 8, "frequency_cm-1": 30, "speed_km_per_s": 2.5, "lifetime_ps": 33, "percent_of_heat": 2.7}], "heat_capacity_weighted_anharmonic_linewidth_percent_of_frequency": 1.6, "cubic_forces_at_classical_thermal_displacements_percent_of_harmonic": 18, "four_phonon_percent_of_heat_carrying_phonons_scattering": 6, "tunnelling_percent_of_conductivity": 6}, "structure": {"cell": {"a": 10.581, "b": 13.147, "c": 6.39}, "sites": [["Er", "4a", 0, 0.0975, 0], ["Er", "8b", 0.1849, 0.4006, 0.09], ["Ga", "4a", 0, 0.2987, 0.6259], ["S", "4a", 0, 0.2826, 0.2739], ["S", "4a", 0, 0.4596, 0.7726], ["S", "8b", 0.1659, 0.232, 0.8067], ["S", "8b", 0.1628, 0.0311, 0.2936]], "relaxed_in": "r²SCAN", "starting_structure": "a measured one from the Crystallography Open Database"}, "ground_state": {"method": "r²SCAN", "program": "our DFT code", "energy_above_hull_meV_per_atom": 0, "magnetic_order_without_4f_moments": "none"}, "notes_on_the_results": {"notes": ["The conductivity would be 6% higher without four-phonon scattering, and unchanged in the relaxation-time approximation.", "Our own correction for the longest sound waves, which phono3py's mesh samples poorly, gives 17% of the conductivity.", "The grains' walls are taken to scatter every phonon. The conductivity in grains includes 0.21 W/(m K) of tunnelling, which was calculated again with the walls' scattering added to the modes' widths. The values by axis within one grain include tunnelling.", "Tunnelling isn't calculated again for the mean values without four-phonon scattering and with one isotope of each element, but is held at 0.21 W/(m K).", "By the fitted force constants, the lowest optical mode at Γ is 69 cm⁻¹, with 91% of its kinetic energy on Er (85% on Er2); and the lowest mode of the waves that double the cell, at q = (1/2, 1/2, 0), is 43 cm⁻¹, moving the atoms mostly along c, with 79% of its kinetic energy on Er (47% on Er1 and 32% on Er2) and 18% on S (13% on S4). A mode can be low because its atoms are heavy, so these shares needn't show which atom is held most loosely.", "A separate calculation of its harmonic spectrum, by frozen waves, found no imaginary mode at its own wavevectors."]}, "run_times": {"this_property": ["Drawing of randomly displaced supercells: 2 s on 4 vCPUs (AMD EPYC).", "Our DFT code, r²SCAN single point, 74 runs: from 10 s (60 atoms, 6 k-points) to 43 s (100 atoms, 6 k-points) on 16 vCPUs (AMD EPYC), summing to 26 min.", "Our DFT code, r²SCAN DFPT permittivity and Born charges with their ground state (20 atoms, 48 k-points, 288-point k-mesh for the field's response in a reduced basis): 4.2 min on 16 vCPUs (AMD EPYC).", "phono3py and FourPhonon, phonon Boltzmann transport with three-phonon scattering and randomly sampled four-phonon processes, after a fit of force constants to given forces (20 atoms, 270 three-phonon q-points): 4.8 min on 16 vCPUs (AMD EPYC).", "Together these used 9.3 vCPU-hours."]}}